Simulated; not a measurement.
{"formula": "Zn2InGa5", "space_group": "Immm", "property": "Bader charges", "method": {"name": "r²SCAN, with Bader's analysis of the density", "program": "our DFT code", "known_error": "In our tests on over 100 crystals, our DFT code's and VASP's mean charges of an element differed by 0.01 e in the median, and by about 0.3 e at most, in perchlorates, where our DFT code's match a calculation with all the electrons."}, "notes": ["Sites are numbered by element in the order of the structure's list, and are given only where an element's atoms differ by 0.05 e or more.", "A Bader charge is not an oxidation state: in a salt it's usually smaller, and in an alloy it also counts how the atoms share the space.", "Our own script averages the atoms' charges, and gives any maximum of the density on a bond between two like atoms of a non-metal or metalloid to those atoms.", "Electrons between the atoms, as in an electride, count as an atom's unless the density has a maximum there."], "structure": {"cell": {"a": 3.94, "b": 7.558, "c": 9.947}, "sites": [["Zn", "4i", 0, 0, 0.2325], ["In", "2b", 0, 0.5, 0.5], ["Ga", "2c", 0.5, 0.5, 0], ["Ga", "8l", 0, 0.3097, 0.1371]], "relaxed_in": "r²SCAN", "starting_structure": "a calculated one from the Alexandria database"}, "values": {"mean_charges_e": {"Zn": -0.08, "In": 0.34, "Ga": -0.03}, "charges_of_unlike_sites_e": {"Ga1": -0.09, "Ga2": -0.02}, "mean_basin_volumes_Å3": {"Zn": 16.2, "In": 24.3, "Ga": 18.3}}, "ground_state": {"method": "r²SCAN", "program": "our DFT code", "energy_above_hull_meV_per_atom": 83, "magnetic_order": "none"}, "run_times": {"this_property": ["Our DFT code, r²SCAN single point with Bader charges (8 atoms, 576 k-points): 27 s on 4 vCPUs (AMD EPYC)."]}}